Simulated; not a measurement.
{"formula": "NaCuZrS3", "space_group": "Cmcm", "property": "Seebeck coefficient against doping and temperature", "of": {"carriers": "electrons"}, "method": {"name": "Boltzmann equation at a constant relaxation time, on r²SCAN's bands with spin–orbit coupling", "program": "The DFT code and BoltzTraP2 26.3.1", "known_error": "In our tests on 18 doped crystals with gaps under 1 eV in r²SCAN, it missed 76 measured coefficients by 24 μV/K in the median, and nine in ten by under 100. Our checks add no k-points between the lines that a note describes, so a value can occasionally be off by several times what they show, above all where many bands cross near an edge, as in a supercell."}, "notes": ["Each mass is that of one parabolic band with as many electrons and the same conductivity or Seebeck coefficient. Those are of the electrons alone, and count the undoped crystal's own among them.", "While one sign of carrier conducts, the coefficient depends on how the relaxation time changes with energy, and not on its length. The second set of values has scattering in proportion to the density of states, which in doped crystals missed measurements by more, nearly always falling short, and sometimes had the wrong sign.", "The highest power factor is sought among the dopings of 10¹⁷ to 10²¹ per cm³ that give the coefficient the carriers' own sign, and leave the Fermi level within 0.5 eV of the gap.", "Doping only moves the Fermi level in the static crystal's bands, which is crude at 10²¹ per cm³. Phonon drag and polarons are left out, and whether the crystal can be so doped or so heated isn't calculated.", "The remaining notes are on the crystal's structure and ground state.", "r²SCAN puts Cu's and Ag's filled d levels too high, so such a compound's gap is typically 0.6 to 1.1 eV too narrow, and can close."], "caution": "Some of these results are doubtful; see the notes after them.", "structure": {"cell": {"a": 3.704, "b": 12.969, "c": 9.782}, "sites": [["Na", "4c", 0, 0.2501, 0.25], ["Cu", "4c", 0, 0.5302, 0.25], ["Zr", "4a", 0, 0, 0], ["S", "4c", 0, 0.9229, 0.25], ["S", "8f", 0, 0.3693, 0.5604]], "relaxed_in": "r²SCAN", "starting_structure": "a calculated one from the Materials Project"}, "values": {"net_doping_per_cm3": [1e+18, 1e+19, 1e+20, 1e+21], "seebeck_coefficient_microvolt_per_K": {"300 K": [-598, -402, -222, -72], "600 K": [-678, -496, -300, -110], "900 K": [-128, -475, -332, -135]}, "seebeck_coefficient_with_scattering_by_density_of_states_microvolt_per_K": {"300 K": [-495, -301, -136, -76], "600 K": [-613, -444, -259, -121], "900 K": [83, -409, -316, -140]}, "seebeck_coefficient_by_axis_microvolt_per_K": {"a": {"300 K": [-606, -410, -229, -75], "600 K": [-687, -501, -305, -112], "900 K": [-209, -489, -335, -135]}, "b": {"300 K": [-528, -331, -145, 0], "600 K": [-604, -407, -211, -23], "900 K": [-432, -432, -246, -49]}, "c": {"300 K": [-560, -364, -186, -22], "600 K": [-538, -446, -252, -71], "900 K": [479, -128, -319, -178]}}, "conductivity_over_relaxation_time_1e18_per_ohm_m_s": {"300 K": [0.034, 0.34, 3.3, 30], "600 K": [0.032, 0.31, 3.1, 29], "900 K": [0.13, 0.32, 2.9, 27]}, "conductivity_over_relaxation_time_by_axis_1e18_per_ohm_m_s": {"a": {"300 K": [0.091, 0.91, 9.0, 87], "600 K": [0.088, 0.87, 8.7, 83], "900 K": [0.33, 0.89, 8.3, 78]}, "b": {"300 K": [0.0078, 0.076, 0.61, 1.6], "600 K": [0.0037, 0.036, 0.32, 1.3], "900 K": [0.0065, 0.023, 0.21, 1.1]}, "c": {"300 K": [0.0047, 0.046, 0.41, 2.1], "600 K": [0.0032, 0.029, 0.28, 1.7], "900 K": [0.048, 0.034, 0.22, 1.8]}}, "undoped_seebeck_coefficient_microvolt_per_K": {"600 K": 31, "900 K": 3}, "undoped_seebeck_coefficient_with_scattering_by_density_of_states_microvolt_per_K": {"600 K": 301, "900 K": 196}, "undoped_seebeck_coefficient_by_axis_microvolt_per_K": {"a": {"600 K": -65, "900 K": -84}, "b": {"600 K": -706, "900 K": -384}, "c": {"600 K": 669, "900 K": 514}}, "undoped_conductivity_over_relaxation_time_1e18_per_ohm_m_s": {"600 K": 0.0059, "900 K": 0.13}, "undoped_conductivity_over_relaxation_time_by_axis_1e18_per_ohm_m_s": {"a": {"600 K": 0.015, "900 K": 0.32}, "b": {"600 K": 0.00034, "900 K": 0.0054}, "c": {"600 K": 0.0026, "900 K": 0.058}}, "undoped_carriers_of_each_sign_per_cm3": {"600 K": 8.6e+16, "900 K": 2e+18}, "fermi_level_above_the_conduction_band_bottom_eV": {"300 K": [-0.1, -0.04, 0.03, 0.15], "600 K": [-0.28, -0.16, -0.03, 0.14], "900 K": [-0.4, -0.29, -0.11, 0.12]}, "conductivity_mass_in_electron_masses": {"300 K": [0.82, 0.82, 0.84, 0.94], "600 K": [0.9, 0.9, 0.91, 0.98], "900 K": [0.97, 0.97, 0.97, 1.0]}, "seebeck_mass_in_electron_masses": {"300 K": [2.3, 2.3, 2.5, 2.5], "600 K": [2.4, 2.4, 2.4, 2.0], "900 K": [2.1, 2.1, 2.0, 1.8]}, "highest_power_factor_over_relaxation_time_1e10_W_per_m_K2_s": {"300 K": 22, "600 K": 42, "900 K": 54}, "doping_at_that_power_factor_per_cm3": {"300 K": 4e+20, "600 K": 5e+20, "900 K": 6e+20}, "seebeck_coefficient_at_that_power_factor_microvolt_per_K": {"300 K": -133, "600 K": -170, "900 K": -178}, "gap_of_these_bands_eV": 0.79}, "ground_state": {"method": "r²SCAN", "program": "dft", "energy_above_hull_meV_per_atom": 0, "magnetic_order": "none"}, "notes_on_the_results": {"notes": ["The undoped crystal's own electrons and holes change the coefficient by 10 μV/K or more up to 10¹⁸ per cm³ at 600 K and up to 10¹⁹ at 900 K, and the second set's often at heavier doping and lower temperature too. Those values hang on the gap, and on giving electrons and holes the same relaxation time. r²SCAN usually makes a gap too narrow. HSE06 gives these bands a gap of 1.40 eV.", "The bands have a gap of 0.79 eV, against a gap of 0.79 eV without spin–orbit coupling.", "Within 0.3 eV of their bottom, the conduction bands have minima at the zone-boundary point k = (0, 1, 0) (one valley), at Γ (one valley, 0.04 eV higher) and at the zone-boundary point k = (0, 1, 0.5) (one valley, 0.07 eV higher). Here k is in the reciprocal axes of the conventional cell. Valleys with a barrier of under 15 meV between them count as one. Where two bands cross, the interpolation can make the crossing look like a valley.", "The sums count the calculated bands' states within 1.2 eV of the band edges, with BoltzTraP2's limit on the Fermi function's argument (fd._FD_XMAX) set to 60. For the second set, our script finds the mean squared velocity at each energy in bins of 0.005 meV, on up to eight randomly shifted k-meshes.", "BoltzTraP2 interpolated the bands from 615 k-points that symmetry leaves distinct, and misses further points near the edges by about 1 meV. The crystal's lattice planes lie up to 9.8 Å apart, so each k-point near a band edge was put on a line of 16 across the zone, at right angles to those planes. As a check, the sums were repeated with lines of half as many, and with a Fourier series that is smoother from one line to the next, each time with other random shifts. That changes the given tables of Seebeck coefficients and conductivities by 2% or less, with a coefficient's size taken as at least 86 μV/K and at most 500.", "The undoped values hang on the gap, and the coefficient above all on the assumption that electrons and holes have the same relaxation time. At 600 K they hold only for a perfect crystal, since a real one's defects can outnumber so few carriers. At 300 K so few carriers cross the gap that they aren't given.", "The values without an axis are for grains of all orientations side by side. It can conduct under 5% as well along b and along c as it does at best, so the coefficient there is of little use, and a few carriers of the other sign can set it."]}, "run_times": {"this_property": ["r²SCAN+SOC single point with band energies, 3 runs (12 atoms, 96 k-points): from 20 s (bands at 42 k-points) to 32 s (bands at 130 k-points) on 16 vCPUs (AMD EPYC), summing to 77 s.", "r²SCAN+SOC single point with band energies, 2 runs (12 atoms, 96 k-points): 42 s (bands at 203 k-points) and 88 s (bands at 202 k-points) on 16 vCPUs (Intel Xeon).", "BoltzTraP2, band interpolation and Boltzmann transport, 3 runs (12 atoms, 10 bands): from 13 s to 20 s (both of those: 615 irreducible k-points) on 4 vCPUs (AMD EPYC), summing to 47 s.", "BoltzTraP2, band interpolation and search for valleys (12 atoms, 10 bands, 216 irreducible k-points): 3 s on 4 vCPUs (AMD EPYC).", "Together these used 59 vCPU-minutes."]}}